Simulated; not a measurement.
{"formula": "YF3", "space_group": "Pnma", "property": "Raman spectrum", "method": {"name": "harmonic modes at Γ, from force constants, Born charges and Raman tensors by perturbation theory in r²SCAN, with Placzek's formula for a powder's areas at 532 nm and 300 K, off resonance", "program": "The DFT code, with our own scripts for the modes, their symmetries and their areas", "known_error": "In our tests on 40 insulators, half of 110 measured Raman lines were met within 1.4%, and nine in ten within 7%; the line of largest area was the one that is measured strongest in 8 of 10 crystals (whose spectra we took from memory), and no efficiency was set against a measured one."}, "notes": ["Strongest means of largest area. Widths aren't calculated, and a narrow line may stand taller.", "The remaining notes are on the crystal's structure and ground state.", "The gap of a halide in r²SCAN is typically 25 to 35% too narrow, by our tests."], "caution": "Some of these results are doubtful; see the notes after them.", "structure": {"cell": {"a": 6.376, "b": 6.863, "c": 4.377}, "sites": [["Y", "4c", 0.1311, 0.25, 0.062], ["F", "4c", 0.4774, 0.25, 0.9118], ["F", "8d", 0.1653, 0.5632, 0.8796]], "relaxed_in": "r²SCAN", "starting_structure": "a measured one from the Crystallography Open Database"}, "values": {"lines_allowed_by_symmetry": 24, "strongest_line_cm-1": 195, "strongest_line_percent_of_area": 15, "strongest_line_efficiency_1e-9_per_cm_per_sr": 8.6, "total_efficiency_1e-9_per_cm_per_sr": 57, "lines": [{"frequency_cm-1": 119, "symmetry": "Ag", "area_percent_of_strongest": 3, "kinetic_energy_and_motion": "Y 89%"}, {"frequency_cm-1": 195, "symmetry": "B2g", "area_percent_of_strongest": 100, "kinetic_energy_and_motion": "F 98%"}, {"frequency_cm-1": 243, "symmetry": "Ag", "area_percent_of_strongest": 70, "kinetic_energy_and_motion": "F 92%"}, {"frequency_cm-1": 262, "symmetry": "B3g", "area_percent_of_strongest": 51, "kinetic_energy_and_motion": "F 98%"}, {"frequency_cm-1": 342, "symmetry": "Ag", "area_percent_of_strongest": 45, "kinetic_energy_and_motion": "F 94%; stretches Y–F"}, {"frequency_cm-1": 345, "symmetry": "B2g", "area_percent_of_strongest": 36, "kinetic_energy_and_motion": "F 97%"}, {"frequency_cm-1": 367, "symmetry": "Ag", "area_percent_of_strongest": 55, "kinetic_energy_and_motion": "F 98%; stretches Y–F"}, {"frequency_cm-1": 388, "symmetry": "B1g", "area_percent_of_strongest": 57, "kinetic_energy_and_motion": "F 96%; stretches Y–F"}, {"frequency_cm-1": 438, "symmetry": "Ag", "area_percent_of_strongest": 96, "kinetic_energy_and_motion": "F 98%; stretches Y–F"}, {"frequency_cm-1": 510, "symmetry": "B2g", "area_percent_of_strongest": 13, "kinetic_energy_and_motion": "F 98%; stretches Y–F"}], "other_lines_cm-1": [123, 138, 143, 150, 170, 193, 219, 272, 293, 310], "optical_modes_by_where_symmetry_allows_them": {"Raman": "7Ag + 5B1g + 7B2g + 5B3g", "infrared": "6B1u + 4B2u + 6B3u", "neither Raman nor infrared": "5Au"}, "mean_electronic_permittivity": 2.57}, "measured": ["Measured: electronic permittivity 2.397 (along b, 295 K, polarized infrared reflectance).", "Measured: electronic permittivity 2.453 (along c, 295 K, polarized infrared reflectance)."], "ground_state": {"method": "r²SCAN", "program": "dft", "energy_above_hull_meV_per_atom": 0, "magnetic_order": "none"}, "notes_on_the_results": {"notes": ["Of the 24 lines, 10 are described in full, and 4 of the highest aren't listed at all. What is described has about 79% of the area, and takes in the 8 strongest.", "The line at 438 cm⁻¹ is 96% as strong as the strongest, so a small error could make them change places.", "A separate calculation of its harmonic spectrum, by frozen waves, found no imaginary mode at its own wavevectors."]}, "run_times": {"this_property": ["r²SCAN DFPT Γ-point phonons, permittivity and Born charges with their ground state (16 atoms, 48 k-points): 4.9 min on 16 vCPUs (Intel Xeon).", "r²SCAN DFPT Raman tensors and χ⁽²⁾ with their ground state (16 atoms, 36 k-points): 4.6 min on 16 vCPUs (Intel Xeon).", "Together these used 2.5 vCPU-hours."]}}